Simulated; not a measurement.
{"formula": "LaSbO4", "space_group": "P2_1/c", "property": "point defect", "of": {"defect": "interstitial Sb"}, "method": {"name": "DD-RSH-CAM supercell at one k-point, with the atoms held where r²SCAN left them after a search in PBEsol, and corrected for its size", "program": "Our DFT code for the hybrid's energies, with VASP 6.6.1 for the search and the defect's orbitals, our DFT code for the band gap and the permittivities, and pydefect 0.10.1 for the correction", "known_error": "This sort of defect wasn't checked systematically, but donors' levels deeper than 0.1 eV were 0.4 eV from measured ones on average, and anion vacancies' 0.2 eV. Those checks against measurement, and any on this hybrid's levels in the notes, took its energies from VASP, and weren't repeated with our DFT code's, which are used here."}, "notes": ["Charges from +5 to +1 were calculated, in a supercell of 96 atoms whose images lie 10.8 Å apart. There, at one mean-value k-point, away from Γ, VASP relaxed 19 defect structures with PBEsol, and then, with r²SCAN, the best at each charge that the defect held. A relaxation stops, often at its first step in the second functional, once it is predicted to gain under 4 meV more in the first or 8 meV in the second, and that gain is counted. One that runs out of steps may have up to 50 meV left. The size correction (after Kumagai and Oba) uses a static permittivity of 12.4 to 18.3 by axis.", "Each charge's spin was chosen at a k-point that splits degenerate levels, and in PBEsol unless another came close there, so a higher one may be the true one. Only its likeliest places were calculated, so a lower one may have been missed. Only the nearest neighbours are listed, so longer bonds may be left out.", "The remaining notes are on the crystal's structure and ground state.", "The gap in r²SCAN is typically 20 to 30% too narrow, by our tests."], "caution": "Some of these results are doubtful; see the notes after them.", "values": {"host_band_gap_eV": 6.55, "stable_charges": [5, 3, 2, 1, 0], "further_charges_may_be_stable": true, "transition_levels": [{"charges": "+5/+3", "above_valence_band_eV": 3.08, "below_conduction_band_eV": 3.47}, {"charges": "+3/+2", "above_valence_band_eV": 4.94, "below_conduction_band_eV": 1.61}, {"charges": "+2/+1", "above_valence_band_eV": 4.97, "below_conduction_band_eV": 1.59}, {"charges": "+1/0", "above_valence_band_eV": null, "below_conduction_band_eV": null}]}, "structure": {"cell": {"a": 5.421, "b": 5.095, "c": 13.672, "beta": 109.52}, "sites": [["La", "4e", 0.1553, 0.1994, 0.1638], ["Sb", "4e", 0.4189, 0.2485, 0.4306], ["O", "4e", 0.0877, 0.1244, 0.333], ["O", "4e", 0.2563, 0.5638, 0.4722], ["O", "4e", 0.3632, 0.0714, 0.5552], ["O", "4e", 0.4948, 0.1045, 0.8136]], "relaxed_in": "r²SCAN", "starting_structure": "a calculated one from the Materials Project"}, "ground_state": {"method": "r²SCAN", "program": "our DFT code", "energy_above_hull_meV_per_atom": 0, "magnetic_order": "none"}, "notes_on_the_results": {"notes": ["VASP then ran DD-RSH-CAM on five of the defect's structures and on the perfect cell, with the atoms held. Those are the states that were stable in r²SCAN or might become so, and the hybrid hasn't tested any other charge. The valence-band top is the perfect cell's highest level, moved by r²SCAN's step from its k-point to the true top, and the gap of 6.6 eV is DD-RSH-CAM's by our DFT code. These values leave out spin–orbit coupling, which hardly changes the ground state's gap. DD-RSH-CAM's share of exact exchange falls from 100% at short range to 27% at long range, which is the inverse of the crystal's electronic permittivity, and is half way between at 0.3 Å. Our DFT code then ran each of VASP's DD-RSH-CAM supercells again, with its own PAW files, starting from VASP's spins, and sought no other spin. The hybrid's energies and forces, the potentials for its size corrections and the perfect cell's levels are all our DFT code's. VASP's runs give only the shapes and heights of the defect's orbitals, which decide whether a state counts, and the atoms' shares of the spin.", "As the Fermi level rises through the gap, the defect's charge goes from +5 to +3, then +2, then +1, then 0. (+5/+3) lies 3.08 eV above the valence-band top and 3.47 eV below the conduction-band bottom. It takes more than one electron at once (negative U), and there the charge +4 lies 0.58 eV higher. (+3/+2) lies 4.94 eV above the valence-band top and 1.61 eV below the conduction-band bottom. (+2/+1) lies 4.97 eV above the valence-band top and 1.59 eV below the conduction-band bottom. (+1/0) isn't settled: at a charge of 0, its electron might trap itself in so polar a crystal, and no distortion that would trap it was calculated. It isn't known whether the defect can turn negative.", "Counting from the valence-band top, the study from r²SCAN's energies, in HSE06's gap of 5.0 eV, has (+5/+3) at 1.79 eV; (+3/+2) at 3.63 eV; (+2/+1) at 3.66 eV; (+1/0) not settled. That puts (+5/+3) 3.17 eV, (+3/+2) 1.33 eV and (+2/+1) 1.30 eV below HSE06's conduction-band bottom.", "At a charge of +3, it has 3 O at 1.96 to 2.10 Å. At a charge of +2, with one unpaired electron and 47% of the atoms' spin on one Sb, it has 3 O at 2.08 to 2.13 Å. At a charge of +1, it has 3 O at 1.88 to 2.14 Å. At a charge of +5, it has 6 O at 1.95 to 2.14 Å.", "At a charge of +1, DD-RSH-CAM leaves a force of 1.7 eV/Å, net of any in the perfect cell, on an atom, so that state might gain up to some tenths of an eV by relaxing.", "At a charge of +5 the correction for the cell's size is 2.6 eV. It takes the charge as a point, and hasn't been tested here at so high a charge, so what rests on that state is less sure than usual.", "The charge +2 is stable by only 0.01 eV, which is within this method's error, so it may not be stable at all. In our tests on nine oxides of Zn, Cd or main-group metals, DD-RSH-CAM's gap was always wider than the measured one, by 0.7 eV on average. So this gap may be too wide, and levels may lie nearer one edge or both than is given.", "The remaining notes are on the crystal's structure and ground state.", "Only estimates put some other structures of this formula higher, so one may still be lower. They rest partly on a stored DFT result in ABINIT's r²SCAN, shifted by a fit to the scale of our DFT code's r²SCAN, and partly on a structure that a learned potential relaxed, and DFT didn't."]}, "run_times": {"this_property": ["Our DFT code, r²SCAN DFPT permittivity and Born charges with their ground state (24 atoms, 32 k-points, further k-points of its own for the field's response): 30 s on 16 vCPUs (AMD EPYC).", "Our DFT code, RPA@r²SCAN dielectric matrix at one q-point with its ground state (24 atoms, 4 k-points, 1,485 empty bands, 150 eV screening cutoff): 75 s on 16 vCPUs (AMD EPYC).", "Our DFT code, DD-RSH-CAM single point (24 atoms, 18 k-points): 2.1 min on 16 vCPUs (AMD EPYC).", "Our DFT code, r²SCAN single point (24 atoms, 32 k-points): 17 s on 4 vCPUs (AMD EPYC).", "Our DFT code, HSE06 single point (24 atoms, 18 k-points): 1.7 min on 16 vCPUs (AMD EPYC).", "Our DFT code, r²SCAN single point with band energies (24 atoms, 60 k-points, bands at 4 k-points): 11 s on 16 vCPUs (AMD EPYC).", "Our DFT code, r²SCAN DFPT Γ-point phonons, permittivity and Born charges with their ground state (24 atoms, 32 k-points, further k-points of its own for the field's response): 80 s on 16 vCPUs (AMD EPYC).", "pydefect, finite-size charge corrections, 34 runs: 2 to 4 s each on 4 vCPUs, summing to 83 s.", "Our DFT code, DD-RSH-CAM single point of a supercell, 6 runs (1 k-point): from 6.5 min (97 atoms) to 22 min (97 atoms, spin-polarised) on 4 vCPUs (Intel Xeon), summing to 69 min.", "Its runs, timed or not, include those on the perfect crystal, and the semilocal search for the defect's structures."]}}